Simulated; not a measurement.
{"formula": "Cu2NiF9", "space_group": "C2", "property": "phonon spectrum", "method": {"name": "harmonic phonons by finite displacements in r²SCAN+U", "program": "Our DFT code for the forces and phonopy 4.13 for the dynamical matrices, with our own scripts for the force constants, their interpolation and the sums", "known_error": "In our tests of r²SCAN, 11 of 136 crystals with a measured structure had an imaginary mode, and in 7 crystals whose lowest mode was at 20i to 73i cm⁻¹, VASP's lay within 9 cm⁻¹ of it. Those tests had phonopy's usual interpolation, and not this one, which hasn't been tested against measurement. It's least sure for the softest sound waves, which it can make too stiff or too soft, above all in layers, chains or molecules."}, "notes": ["The force constants are from frozen waves at 6 distinct wavevectors, on a superlattice that is at least 10 Å across.", "The LO–TO splitting is from Born charges and ε∞ found by perturbation theory in our DFT code with PBEsol+U, on the crystal as relaxed in PBEsol+U, with a U of 7 eV on Cu and 6.2 eV on Ni, so the longitudinal modes and the highest frequency are less sure than the rest.", "The optical frequencies at Γ are without the shift of the longitudinal modes.", "The zone's boundary is listed only where a wave doubles the cell.", "A negative frequency is an imaginary one.", "Wavevectors q are in the reciprocal axes of the conventional cell.", "The remaining notes are on the crystal's structure and ground state.", "The crystal's structure is within 0.1 Å of space group P321.", "r²SCAN+U can choose the wrong magnetic order, or give one to a crystal that really has none.", "With a U, an order of the d orbitals can distort a crystal far more than it really does."], "caution": "Some of these results are doubtful; see the notes after them.", "structure": {"cell": {"a": 9.141, "b": 5.261, "c": 6.495, "beta": 90.28}, "sites": [["Cu", "4c", 0.1671, 0, 0.665], ["Ni", "2a", 0, 0.4992, 0], ["F", "2b", 0, 0.9777, 0.5], ["F", "4c", 0.0801, 0.2425, 0.8347], ["F", "4c", 0.0934, 0.7423, 0.8323], ["F", "4c", 0.1633, 0.5143, 0.1708], ["F", "4c", 0.2379, 0.2637, 0.5012]], "relaxed_in": "r²SCAN+U (U = 2.4 eV on Ni)", "starting_structure": "a calculated one, made by putting other elements into a structure from the Materials Project or the Crystallography Open Database and relaxing it with the learned potential PET-OMat"}, "values": {"has_imaginary_modes": true, "most_imaginary_frequency_cm-1": -88, "most_imaginary_at": "q = (0, 0, 1/2)", "highest_frequency_cm-1": 653, "optical_frequencies_at_gamma_cm-1": [40, 49, 50, 55, 59, 63, 171, 176, 184, 232, 232, 236, 239, 240, 241, 243, 246, 250, 291, 300, 309, 310, 325, 335, 354, 487, 516, 523, 557, 563, 564, 617, 634], "highest_longitudinal_frequency_at_gamma_cm-1": 640, "frequencies_at_zone_boundary_cm-1": {"q = (0, 0, 1/2)": [-88, -88, -81, 82, 103, 106, 109, 134, 154, 154, 155, 187, 190, 190, 199, 239, 244, 248, 250, 261, 264, 270, 279, 288, 328, 351, 357, 362, 474, 537, 541, 544, 546, 610, 642, 653], "q = (1, 0, 0)": [-87, 92, 107, 116, 120, 121, 131, 160, 170, 170, 173, 178, 185, 193, 203, 211, 219, 223, 233, 246, 255, 261, 265, 301, 327, 332, 358, 366, 511, 532, 535, 539, 548, 581, 623, 631], "q = (1/2, 1/2, 0)": [-85, 102, 106, 114, 118, 131, 137, 163, 167, 171, 173, 178, 186, 190, 203, 208, 216, 220, 240, 242, 256, 259, 271, 322, 332, 361, 362, 401, 487, 529, 542, 542, 554, 579, 622, 630], "q = (1, 0, 1/2)": [38, 44, 85, 97, 115, 117, 121, 122, 171, 177, 179, 199, 200, 203, 208, 214, 219, 224, 236, 243, 244, 248, 285, 307, 324, 338, 339, 376, 512, 527, 535, 549, 558, 560, 617, 628], "q = (1/2, 1/2, 1/2)": [49, 58, 92, 95, 112, 114, 125, 127, 170, 174, 177, 197, 200, 200, 210, 216, 217, 223, 240, 242, 244, 252, 310, 312, 325, 329, 376, 431, 504, 523, 538, 549, 553, 558, 613, 630]}, "dispersion_cm-1": {"(ζ, 0, 0)": {"ζ = 0": [0, 0, 0, 40, 49, 51, 55, 59, 63, 171, 176, 184, 232, 235, 236, 239, 241, 242, 243, 250, 263, 295, 300, 309, 311, 325, 335, 357, 487, 516, 524, 561, 563, 617, 634, 634], "ζ = 1/2*": [-68, 64, 68, 77, 79, 95, 115, 117, 126, 161, 183, 187, 210, 213, 222, 225, 238, 243, 244, 247, 252, 264, 274, 287, 317, 353, 356, 366, 490, 523, 530, 552, 554, 608, 623, 634], "ζ = 1": [-87, 92, 107, 116, 120, 121, 131, 160, 170, 170, 173, 178, 185, 193, 203, 211, 219, 223, 233, 246, 255, 261, 265, 301, 327, 332, 358, 366, 511, 532, 535, 539, 548, 581, 623, 631]}, "(0, ζ, 0)": {"ζ = 0": [0, 0, 0, 40, 49, 50, 55, 59, 63, 171, 176, 184, 232, 236, 236, 240, 240, 241, 246, 249, 259, 291, 301, 309, 310, 325, 335, 354, 488, 517, 523, 557, 564, 617, 627, 636], "ζ = 1/2*": [-19, 18, 92, 102, 130, 133, 143, 155, 165, 167, 173, 182, 184, 199, 202, 209, 217, 219, 222, 254, 254, 280, 300, 316, 318, 349, 354, 407, 480, 523, 545, 545, 563, 602, 603, 623], "ζ = 1": [-87, 92, 107, 116, 120, 121, 131, 160, 170, 170, 173, 178, 185, 193, 203, 211, 219, 223, 233, 246, 255, 261, 265, 301, 327, 332, 358, 366, 511, 532, 535, 539, 548, 581, 623, 631]}, "(0, 0, ζ)": {"ζ = 0": [0, 0, 0, 40, 49, 50, 55, 59, 63, 171, 176, 184, 232, 233, 236, 239, 241, 243, 245, 250, 257, 291, 300, 309, 310, 325, 337, 354, 487, 516, 523, 560, 563, 617, 634, 638], "ζ = 1/4*": [-69, -68, -63, 55, 61, 82, 96, 105, 108, 166, 178, 186, 209, 212, 218, 234, 238, 254, 257, 259, 266, 271, 278, 306, 317, 343, 353, 354, 480, 523, 531, 555, 556, 613, 638, 645], "ζ = 1/2": [-88, -88, -81, 82, 103, 106, 109, 134, 154, 154, 155, 187, 190, 190, 199, 239, 244, 248, 250, 261, 264, 270, 279, 288, 328, 351, 357, 362, 474, 537, 541, 544, 546, 610, 642, 653]}}, "density_of_states": {"bin_width_cm-1": 40, "percent_of_modes": [1, 4, 10, 8, 12, 15, 11, 5, 7, 3, 1, 0, 3, 10, 2, 6, 0], "percent_imaginary": 2.8}, "mean_frequency_cm-1": null, "zero_point_energy_meV_per_atom": null, "vibrational_entropy_J_per_K_mol_atoms": null, "isochoric_heat_capacity_J_per_K_mol_atoms": null}, "ground_state": {"method": "r²SCAN+U", "program": "our DFT code", "energy_above_hull_meV_per_atom": 58, "magnetic_order": "antiferromagnetic"}, "notes_on_the_results": {"notes": ["For the interpolation, each force constant, apart from the dipoles' part, which is summed by Ewald's method, is shared among its pair's periodic images, with weights that fall as the seventh power of their distance, and the shares are then adjusted to meet Born and Huang's conditions of rotational invariance and zero stress. That leaves the modes at the superlattice's own wavevectors as they were calculated.", "There are imaginary modes at 3 of the 6 wavevectors that were calculated. The lowest calculated mode is 88i cm⁻¹ at q = (0, 0, 1/2). It has 100% of its kinetic energy on F. F moves furthest. So the crystal would distort at 0 K, unless zero-point motion prevents it. Heat can make such a structure stable, which harmonic phonons can't show.", "The sums over the modes don't count as values, since they need every mode to be real. With every imaginary mode, which is 2.8% of all, taken as a real one of the same size, the sums over the zone give a mean frequency of 284 cm⁻¹, a zero-point energy of 52.9 meV per atom, and at 298 K an entropy of 24.5 and a heat capacity of 20.8 J/(K·mol of atoms). The lowest gap in the spectrum runs from 438 to 474 cm⁻¹.", "The forces are those of its calculated antiferromagnetic order at 0 K.", "Its d or f orbitals are ordered, and how its modes split depends on which of their states the search found.", "The dispersion's lines are in the reciprocal axes of the conventional cell, and run from Γ up to the wave that doubles the primitive cell. A point with * is interpolated, which is least sure for the lowest branches, and can make a real mode imaginary, or an imaginary one real. At ζ = 0 the longitudinal modes have their shift for that direction.", "The remaining notes are on the crystal's structure and ground state.", "The crystal's relaxation began in space group P321 with 12 atoms in the primitive cell, and didn't keep that symmetry.", "The crystal has moments on Cu, which has no U, and in our tests on such compounds the gap in r²SCAN+U was typically a third of HSE06's."]}, "run_times": {"this_property": ["Our DFT code, r²SCAN+U single point, 166 runs (spin-polarised): from 28 s (24 atoms, 72 k-points) to 2.1 min (48 atoms, 36 k-points) on 16 vCPUs, summing to 3.1 h.", "Our DFT code, PBEsol+U single point, 4 runs (24 atoms, spin-polarised): from 13 s (24 k-points, light settings) to 27 s (30 k-points) on 4 vCPUs (AMD EPYC), summing to 85 s.", "Our DFT code, PBEsol+U search for the lowest filling of the orbitals, 2 runs (24 atoms, 9 k-points, spin-polarised, light settings): 14 to 81 s each on 4 vCPUs (AMD EPYC).", "Our DFT code, PBEsol+U relaxation, 2 runs (24 atoms, spin-polarised): 27 s (120 k-points, 2 steps) and 51 s (72 k-points, 12 steps) on 16 vCPUs (AMD EPYC).", "Our DFT code, PBEsol+U single point with band energies, 2 runs (24 atoms, 120 k-points, spin-polarised): 32 s (bands at 22 k-points) and 49 s (bands at 77 k-points) on 16 vCPUs (AMD EPYC).", "Our DFT code, PBEsol+U DFPT permittivity and Born charges with their ground state (24 atoms, 72 k-points, 96-point k-mesh for the field's response in a reduced basis, spin-polarised): 10 min on 16 vCPUs (AMD EPYC).", "phonopy, phonon spectrum and thermal properties from given force constants (12 atoms): 13 s on 4 vCPUs (Intel Xeon).", "phonopy, phonon spectrum and thermal properties from given force constants (12 atoms): 43 s on 1 vCPU (Intel Xeon).", "phonopy, phonon density of states from given force constants (12 atoms): 18 s on 1 vCPU (Intel Xeon).", "phonopy, phonon dispersion from given force constants (12 atoms): 1 s on 1 vCPU (Intel Xeon).", "Together these used 53 vCPU-hours."]}}